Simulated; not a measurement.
{"formula": "SmBr2F", "space_group": "R3m", "property": "refractive index and optical absorption", "method": {"name": "r²SCAN+rVV10 by independent particles, moved to HSE06's gap, without excitons, local fields, phonons or spin–orbit coupling", "program": "our DFT code", "known_error": "We have no test with 4f electrons held in the core, and in our tests on 54 other crystals with direct gaps over 1.2 eV, it missed the refractive index measured below the gap by 3% on average."}, "notes": ["Local fields would lower the index and the absorption most for light polarised perpendicular to its layers. In our tests on four layered semiconductors, that index less the one within the layers was 0.2 to 0.6 too high, so a large birefringence may be half the real one, and a small one many times too small or of the wrong sign. The 4f electrons of Sm are held in the core, so every transition from or to them is missing, and the real crystal can absorb light below these onsets.", "The onsets rest on HSE06's gap, which is too narrow in such halides, and leave out excitons, which lower a real edge and so take back part of that error. In our tests on five, that gap lay from 1.5 eV under the measured edge of absorption to 0.3 above it.", "The remaining notes are on the crystal's structure and ground state.", "Sm is calculated as trivalent, with its 4f electrons held in the core, so their moment and levels are left out. Its PAW file is pslibrary's, regenerated with an added f projector that was set by agreement with VASP.", "Sm's empty 4f level may really lie below the conduction band, and narrow the gap.", "The gap in r²SCAN+rVV10 is usually too narrow, unless a real 4f level lies inside it."], "values": {"refractive_index_at_long_wavelengths": 1.9, "electronic_permittivity": 3.62, "refractive_index_at_589_nm": 1.94, "refractive_index_at_589_nm_by_polarisation": {"across c": 1.95, "along c": 1.94}, "birefringence_at_long_wavelengths": 0.008, "birefringence_at_589_nm": 0.009, "abbe_number": 33, "onset_of_direct_absorption_at_1_per_μm_eV": 5.12, "onset_above_band_gap_eV": 0.3, "onset_of_direct_absorption_at_10_per_μm_eV": 6.17, "direct_absorption_at_589_nm_per_μm": 0, "efficiency_of_an_ideal_solar_cell_0.5_μm_thick_by_direct_absorption_percent": 0.0}, "structure": {"cell": {"a": 4.041, "c": 21.027}, "sites": [["Sm", "3a", 0, 0, 0], ["Br", "3a", 0, 0, 0.241], ["Br", "3a", 0, 0, 0.4257], ["F", "3a", 0, 0, 0.6667]], "relaxed_in": "r²SCAN+rVV10", "starting_structure": "a calculated one from the Alexandria database"}, "ground_state": {"method": "r²SCAN+rVV10", "program": "our DFT code", "energy_above_hull_meV_per_atom": 0, "magnetic_order_without_4f_moments": "none"}, "notes_on_the_results": {"notes": ["Every transition is moved up by 0.72 eV, which makes the least direct gap 4.97 eV, as in HSE06. The band gap in HSE06 is 4.82 eV, and without phonons nothing is absorbed between the two.", "The transition across r²SCAN+rVV10's least direct gap, at Γ, is weak: its Kane energy 2|p|²/m is 0.33 eV, as a mean over polarisations (0.00 across c and 1.0 along c). The first transition at that point whose mean Kane energy is 1 eV or more lies 0.20 eV higher.", "Some polarisation reaches 1 per μm at 5.04 eV, and at 5.13 eV all of them do, a spread of 0.09 eV. By axis, it is first reached at 5.13 eV across c and 5.04 eV along c.", "Up to 12 eV, the mean ε₂, smoothed by 0.1 eV, has peaks of 8.5 at 7.5 eV and 3.1 at 10.7 eV.", "The remaining notes are on the crystal's structure and ground state.", "The crystal's relaxation began in space group Cm with 4 atoms in the primitive cell, and ended within 0.03 Å of the higher symmetry of space group R3m."]}, "run_times": {"this_property": ["Our DFT code, HSE06 single point with band energies (4 atoms, 64 k-points, bands at 1 k-point): 29 s on 16 vCPUs (Intel Xeon).", "Our DFT code, r²SCAN+rVV10 single point with independent-particle optics (4 atoms, 192 k-points, 48-point k-mesh for the optics, 40 bands, k·p interpolation between the k-points): 67 s on 4 vCPUs (Intel Xeon).", "Our DFT code, r²SCAN+rVV10 single point with independent-particle optics (4 atoms, 192 k-points, 1 k-point for the optics, 15 empty bands): 40 s on 4 vCPUs (Intel Xeon).", "Together these used 15 vCPU-minutes."]}}